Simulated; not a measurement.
{"formula": "K2YbMgBi2", "space_group": "P-4m2", "property": "refractive index and optical absorption", "method": {"name": "r²SCAN+rVV10 by independent particles, moved to HSE06's gap, without excitons, local fields, phonons or spin–orbit coupling", "program": "dft", "known_error": "We have no test on compounds of ytterbium, and in our tests on 54 other crystals with direct gaps over 1.2 eV, it missed the refractive index measured below the gap by 3% on average."}, "notes": ["The onsets share the error of HSE06's gap. In our tests on two compounds of divalent ytterbium, HSE06's gap without spin–orbit coupling was 0.3 and 0.85 eV narrower than the measured one.", "HSE06 puts ytterbium's filled 4f levels too high, so a gap that starts from them is too narrow, and far too narrow with the coupling.", "The remaining notes are on the crystal's structure and ground state.", "r²SCAN binds trivalent Yb too weakly, by about 0.6 eV for each Yb atom beyond its usual error, and divalent YbCl₂ by 0.4, in our tests against measurement.", "r²SCAN puts ytterbium's filled 4f states too high, so the real gap may be much wider than r²SCAN's.", "The ground state's two gaps alone don't show whether spin–orbit coupling has inverted the bands.", "With spin–orbit coupling a gap in r²SCAN+rVV10 is usually too narrow, unless the bands are inverted, so it needn't be nearer the real one than the gap without."], "caution": "Some of these results are doubtful; see the notes after them.", "structure": {"cell": {"a": 5.054, "c": 8.433}, "sites": [["K", "2g", 0, 0.5, 0.3568], ["Yb", "1a", 0, 0, 0], ["Mg", "1b", 0.5, 0.5, 0], ["Bi", "2g", 0, 0.5, 0.789]], "relaxed_in": "r²SCAN+rVV10", "starting_structure": "a calculated one from the Open Quantum Materials Database"}, "values": {"refractive_index_at_long_wavelengths": 2.78, "electronic_permittivity": 7.73, "refractive_index_at_589_nm": 2.62, "refractive_index_at_589_nm_by_polarisation": {"across c": 2.61, "along c": 2.65}, "birefringence_at_long_wavelengths": 0.144, "birefringence_at_589_nm": 0.047, "abbe_number": null, "onset_of_direct_absorption_at_1_per_μm_eV": 1.43, "onset_above_band_gap_eV": 0.32, "onset_of_direct_absorption_at_10_per_μm_eV": 1.5, "direct_absorption_at_589_nm_per_μm": 16, "efficiency_of_an_ideal_solar_cell_0.5_μm_thick_by_direct_absorption_percent": 27.7}, "ground_state": {"method": "r²SCAN+rVV10", "program": "dft", "energy_above_hull_meV_per_atom": 0, "magnetic_order": "none"}, "notes_on_the_results": {"notes": ["The shift to HSE06's gap, of 0.96 eV, is probably set by d or f levels. It would then be false for the other transitions, and this spectrum far from the real one.", "Every transition is moved up by 0.96 eV, which makes the least direct gap 1.15 eV, as in HSE06. The band gap in HSE06 is 1.11 eV, and without phonons nothing is absorbed between the two.", "The transition across r²SCAN+rVV10's least direct gap, at Γ, is weak: its Kane energy 2|p|²/m is 0.02 eV, as a mean over polarisations (0.03 across c and 0.00 along c). That is summed over the 5 transitions within about 0.03 eV of the lowest. The first transition at that point whose mean Kane energy is 1 eV or more lies 1.50 eV higher.", "Some polarisation reaches 1 per μm at 1.19 eV, and at 1.46 eV all of them do, a spread of 0.26 eV. By axis, it is first reached at 1.19 eV across c and 1.46 eV along c. In between, the strongest absorption falls back to 0.95 per μm, at 1.40 eV.", "Up to 8 eV, the mean ε₂, smoothed by 0.1 eV, has peaks of 3.9 at 1.6 eV and 14 at 4.3 eV.", "Light of 589 nm lies above the direct gap, so the index there is the real part of a complex one, which we haven't tested and which can change fast with the wavelength. The mean index doesn't rise from 656 nm to 486, where it is 2.92 and 2.83, so it has no Abbe number.", "Sunlight (AM1.5G) offers 44.0 mA/cm² above the band gap of 1.11 eV, of which a film 500 nm thick on a mirror, with no reflection at its front, absorbs 37.0. With only the radiative loss of a perfect absorber with that gap, a film's efficiency would be 27.7%. That is as uncertain as the absorption near the edge.", "The shift exceeds the gap that it corrects, so the strength of the absorption near the edge is uncertain. If p, d or f levels of Bi form a band edge, spin–orbit coupling mixes them, which can brighten a weak or forbidden transition, though not one that parity forbids, and can shrink the spread between polarisations. r²SCAN+rVV10 misplaces the f levels of Yb, so the transitions from or to them are unreliable.", "Spin–orbit coupling, which is left out, narrows the least direct gap by 0.44 eV, and may move the onsets by as much. A solar cell's efficiency could be far from this one.", "Spin–orbit coupling may invert these bands, which would make this spectrum's edge false."]}, "run_times": {"this_property": ["HSE06 single point with band energies (6 atoms, 64 k-points, bands at 2 k-points): 55 s on 16 vCPUs (AMD EPYC).", "r²SCAN+rVV10 single point with independent-particle optics (6 atoms, 150 k-points, 75-point k-mesh for the optics, 84 bands, k·p interpolation between the k-points): 40 s on 4 vCPUs (AMD EPYC).", "r²SCAN+rVV10 single point with independent-particle optics (6 atoms, 150 k-points, 1 k-point for the optics, 14 empty bands): 27 s on 4 vCPUs (AMD EPYC).", "Together these used 19 vCPU-minutes."]}}